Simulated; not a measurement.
{"formula": "TaI2Cl2", "space_group": "Immm", "property": "Bader charges", "method": {"name": "r²SCAN+rVV10, with Bader's analysis of the density", "program": "our DFT code", "known_error": "In our tests on over 100 crystals, our DFT code's and VASP's mean charges of an element differed by 0.01 e in the median, and by about 0.3 e at most, in perchlorates, where our DFT code's match a calculation with all the electrons."}, "notes": ["Sites are numbered by element in the order of the structure's list, and are given only where an element's atoms differ by 0.05 e or more.", "A Bader charge is not an oxidation state: in a salt it's usually smaller, and in an alloy it also counts how the atoms share the space.", "Our own script averages the atoms' charges, and gives any maximum of the density on a bond between two like atoms of a non-metal or metalloid to those atoms.", "The values leave out spin–orbit coupling.", "The remaining notes are on the crystal's structure and ground state.", "The gap of a halide in r²SCAN+rVV10 is typically 25 to 35% too narrow, by our tests."], "values": {"mean_charges_e": {"Ta": 1.87, "I": -0.35, "Cl": -0.58}, "charges_of_unlike_sites_e": {"I1": -0.31, "I2": -0.4}, "mean_basin_volumes_Å3": {"Ta": 13.8, "I": 39.1, "Cl": 29.3}}, "structure": {"cell": {"a": 7.503, "b": 8.182, "c": 9.816}, "sites": [["Ta", "4e", 0.208, 0, 0], ["I", "4i", 0, 0, 0.231], ["I", "4j", 0.5, 0, 0.1936], ["Cl", "8n", 0.23, 0.2826, 0]], "relaxed_in": "r²SCAN+rVV10", "starting_structure": "a calculated one from the Materials Project"}, "ground_state": {"method": "r²SCAN+rVV10", "program": "our DFT code", "energy_above_hull_meV_per_atom": 0, "magnetic_order": "none"}, "run_times": {"this_property": ["Our DFT code, r²SCAN+rVV10 single point with Bader charges (10 atoms, 5×5×5 k-mesh): 25 s on 4 vCPUs (AMD EPYC)."]}}